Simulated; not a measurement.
{"formula": "Pd2CuAgAu4", "space_group": "P4/mmm", "property": "Mössbauer parameters", "of": {"nucleus": "197Au"}, "method": {"name": "r²SCAN", "program": "dft", "known_error": "Those of linear gold(I) were 11 to 38% too small, and those of square-planar gold(III) up to 1.9 mm/s off, most of all where the measured one is near zero."}, "notes": ["Spin–orbit coupling is left out, which can move the gradients at and beside Au. In our tests it moved some heavy elements' by next to nothing, and Bi's in Bi₂Se₃ by over half."], "structure": {"cell": {"a": 4.073, "c": 7.757}, "sites": [["Pd", "1a", 0, 0, 0], ["Pd", "1d", 0.5, 0.5, 0.5], ["Cu", "1b", 0, 0, 0.5], ["Ag", "1c", 0.5, 0.5, 0], ["Au", "4i", 0, 0.5, 0.2593]], "relaxed_in": "r²SCAN", "starting_structure": "a calculated one from the Alexandria database"}, "values": {"sites": {"Au": {"isomer_shift_mm_per_s": null, "quadrupole_splitting_mm_per_s": -0.24, "Vzz_1e21_V_per_m2": -2.21, "asymmetry": {"from": 0.44, "to": 0.52}, "Vzz_axis": "at right angles to c"}}}, "ground_state": {"method": "r²SCAN", "program": "dft", "energy_above_hull_meV_per_atom": 14, "magnetic_order": "none"}, "notes_on_the_results": {"notes": ["The parameters are for atoms at rest. Velocities are for the γ ray of 77.3 keV. The splitting has the sign of eQVzz, for the ground level's tabulated quadrupole moment Q of +547 mb (Stone, IAEA, INDC(NDS)-0833, 2021).", "At Au the isomer shift comes out as +0.65 mm/s.", "At Au, a coarser mesh of k-points changes the quadrupole splitting by 0.04 mm/s.", "By Löwdin's projections in the DFT code, Au's d orbitals hold 9.76 electrons, and dxy + dx²−y² − (dxz + dyz)/2 − dz² is 0.00, with z along the axis of Vzz. These counts move charge from anions to cations, so they compare only between sites with like neighbours, and to about 0.03 electron. A positive imbalance makes Vzz more positive, but uneven p orbitals, which aren't counted, often outweigh it.", "The isomer shift is against a source in Pt, from the density at the nucleus by a straight line that is fitted to the measured shifts of 12 sites. It misses those by nearly a fifth of their range, so the shift isn't given as a value.", "The remaining notes are on the crystal's structure and ground state.", "The crystal's relaxation began in space group P2/m with 8 atoms in the primitive cell, and ended within 0.03 Å of the higher symmetry of space group P4/mmm."]}, "run_times": {"this_property": ["r²SCAN single point with electric field gradients (8 atoms, 3,060 k-points): 2.1 min on 4 vCPUs (Intel Xeon).", "r²SCAN single point with electric field gradients on a coarser k-mesh as a check (8 atoms, 1,452 k-points): 99 s on 4 vCPUs (Intel Xeon).", "r²SCAN single point (8 atoms, 700 k-points): 45 s on 4 vCPUs (AMD EPYC).", "Together these used 18 vCPU-minutes."]}}